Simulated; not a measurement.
{"formula": "Fe3Rh12Ir", "space_group": "P4/mmm", "property": "magnetic ground state among collinear orders", "method": {"name": "r²SCAN", "program": "dft", "known_error": "On metals of V to Ni other than oxides and halides in our tests, it told rightly whether a magnet has a net moment or is an antiferromagnet in 82 of 96, made strong magnets' net moments 14% too large on average, and gave moments to 13 of 22 that have no magnetic order. Its competing phases and elements may have used any of our builds. Put on one zero, their energies agreed within 0.13 meV per atom in nine of ten, but about one magnetic run in fifty ended in another state."}, "notes": ["The moments are spins alone, and a site's is that within a sphere whose radius is about 0.4 of its atom's shortest bond.", "A label such as Fe1 counts that element's sites, in the structure's order.", "The values with spin–orbit coupling rest on a further run, with no atom moved and the spins started along c. All the others leave it out.", "The polarisation is averaged over about 0.1 eV.", "Moments that are too large can reverse the polarisation's sign, as they do in iron.", "r²SCAN puts the magnetic metals Cr, Fe and Co too low in energy beside many of their compounds, so one that has been made can seem unstable, most of all where that element is among its competing phases.", "In our tests r²SCAN made most magnetic metals' net moments too large, a few by over half. A weak moment can be several times too large, and even a large one may not be real."], "caution": "Some of these results are doubtful; see the notes after them.", "structure": {"cell": {"a": 3.787, "c": 15.147}, "sites": [["Fe", "1a", 0, 0, 0], ["Fe", "2g", 0, 0, 0.2461], ["Rh", "1c", 0.5, 0.5, 0], ["Rh", "1d", 0.5, 0.5, 0.5], ["Rh", "2h", 0.5, 0.5, 0.2494], ["Rh", "4i", 0, 0.5, 0.1246], ["Rh", "4i", 0, 0.5, 0.3745], ["Ir", "1b", 0, 0, 0.5]], "relaxed_in": "r²SCAN", "starting_structure": "a calculated one from the Alexandria database"}, "values": {"magnetic_order": "ferrimagnetic", "kind_of_order_is_decided_in_this_method": false, "net_moment_μB_per_formula_unit": 4.03, "magnetisation_T": 0.22, "site_moments_μB": {"Fe1": 3.37, "Fe2": [3.39, -3.39], "Rh1": 0.29, "Rh3": [0.31, -0.31], "Rh4": [0.42, -0.09], "Rh5": [0.1, -0.15]}, "spin_polarisation_at_fermi_level_percent": 0, "with_spin_orbit": {"sizes_of_spin_moments_μB": {"Fe": 3.38, "Rh": {"from": 0.01, "to": 0.44}}, "net_spin_moment_μB_per_formula_unit": 4.11}, "without_it_on_the_same_k_points": {"sizes_of_spin_moments_μB": {"Fe": 3.39, "Rh": {"from": 0.01, "to": 0.45}}, "net_spin_moment_μB_per_formula_unit": 4.11}, "list_of_orders": [{"order": "the ground state's order (spins opposed in half of the Fe1–Fe2 pairs at 3.73 Å, none of the Fe1–Fe1 pairs at 3.79 Å and all of the Fe2–Fe2 pairs at 7.71 Å)", "energy_meV_per_magnetic_atom": -8.5}, {"order": "spins opposed in none of the Fe1–Fe2 pairs at 3.73 Å, none of the Fe1–Fe1 pairs at 3.79 Å and all of the Fe2–Fe2 pairs at 7.71 Å", "energy_meV_per_magnetic_atom": -3.2}, {"order": "spins opposed in all of the Fe1–Fe2 pairs at 3.73 Å, none of the Fe1–Fe1 pairs at 3.79 Å and all of the Fe2–Fe2 pairs at 7.71 Å", "energy_meV_per_magnetic_atom": -1.6}, {"order": "parallel spins", "energy_meV_per_magnetic_atom": 0}]}, "ground_state": {"method": "r²SCAN", "program": "dft", "energy_above_hull_meV_per_atom": 22}, "notes_on_the_results": {"notes": ["By their coarse meshes of k-points, the list's energies can be several meV off.", "The magnetic order is undecided, since most of the net moment is that of Fe spins, alone or in chains or layers, on which the other spins' couplings largely cancel, and no order was obtained that differs only in that these alternate. The values are for the one that ends lowest. Spins are opposed in half of the Fe1–Fe2 pairs at 3.73 Å and in none of the Fe1–Fe1 pairs at 3.79 Å.", "This is the lowest state found from 16 collinear starts. The list's distances and energies, per Fe, are from rougher runs with fewer k-points, on the structure relaxed from parallel spins. With the two compared states relaxed and with the full k-points, this state lies 11.5 meV per Fe below parallel spins. The list leaves out further states, from +2.9 up."]}}